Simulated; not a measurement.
{"formula": "Si3N4", "space_group": "P31c", "property": "point defect", "of": {"defect": "interstitial Si"}, "method": {"name": "HSE06 supercell at one k-point, with the atoms relaxed from where r²SCAN left them after a search in PBEsol, and corrected for its size, with r²SCAN's changes of energy in a larger supercell of 168 atoms", "program": "VASP 6.6.1, with our DFT code for the band gap and the permittivities, and pydefect 0.10.1 for the correction", "known_error": "This sort of defect wasn't checked systematically, but donors' levels deeper than 0.1 eV were 0.3 eV from measured ones on average, and anion vacancies' 0.5 eV; those tests had no larger supercell and no relaxation in the hybrid."}, "notes": ["Charges from +4 to −4 were calculated, in a supercell of 84 atoms whose images lie 9.6 Å apart. There, at one mean-value k-point, away from Γ, VASP relaxed 53 defect structures with PBEsol, and then, with r²SCAN, the best at each charge that the defect held. A relaxation stops, often at its first step in the second functional, once it is predicted to gain under 4 meV more in the first or 8 meV in the second, and that gain is counted. One that runs out of steps may have up to 50 meV left. The size correction (after Kumagai and Oba) uses a static permittivity of 7.6 to 7.8 by axis.", "Each charge's spin was chosen in PBEsol, at a k-point that splits degenerate levels, so a higher one may be the true one. Only its likeliest places were calculated, so a lower one may have been missed. Only the nearest neighbours are listed, so longer bonds may be left out.", "The remaining notes are on the crystal's structure and ground state.", "The gap in r²SCAN is typically 20 to 30% too narrow, by our tests."], "caution": "Some of these results are doubtful; see the notes after them.", "structure": {"cell": {"a": 7.752, "c": 5.62}, "sites": [["Si", "6c", 0.082, 0.5125, 0], ["Si", "6c", 0.0863, 0.8329, 0.2921], ["N", "2a", 0, 0, 0.2927], ["N", "2b", "1/3", "2/3", 0.9444], ["N", "6c", 0.0034, 0.6852, 0.0386], ["N", "6c", 0.0455, 0.3902, 0.2727]], "relaxed_in": "r²SCAN", "starting_structure": "a calculated one from the Materials Project"}, "values": {"host_band_gap_eV": 6.13, "stable_charges": [3, 2, 1, 0, -1, -2, -4], "transition_levels": [{"charges": "+3/+2", "above_valence_band_eV": 0.31, "below_conduction_band_eV": 5.82}, {"charges": "+2/+1", "above_valence_band_eV": 2.82, "below_conduction_band_eV": 3.32}, {"charges": "+1/0", "above_valence_band_eV": 3.54, "below_conduction_band_eV": 2.6}, {"charges": "0/-1", "above_valence_band_eV": 4.16, "below_conduction_band_eV": 1.97}, {"charges": "-1/-2", "above_valence_band_eV": 4.29, "below_conduction_band_eV": 1.84}, {"charges": "-2/-4", "above_valence_band_eV": 6.06, "below_conduction_band_eV": 0.07}], "capture_of_a_carrier": {"charge_before": 2, "captures": "electron", "zero_phonon_line_eV": 3.32, "relaxation_energy_eV": 0.85, "mean_phonon_energy_meV": 73, "huang_rhys_factor": 11.6, "classical_barrier_to_nonradiative_capture_eV": 1.8, "emission_peak_if_radiative_eV": 2.47, "emission_width_at_300_K_eV": 0.62}}, "ground_state": {"method": "r²SCAN", "program": "our DFT code", "energy_above_hull_meV_per_atom": 0, "magnetic_order": "none"}, "notes_on_the_results": {"notes": ["VASP then relaxed the perfect cell and nine of the defect's structures in HSE06, on the same lattice. The perfect cell's atoms moved by up to 0.01 Å, which gained 0.00 eV, and the defect's structures were given the same moves beforehand. The valence-band top is the perfect cell's highest level, moved by r²SCAN's step from its k-point to the true top, and the gap of 6.1 eV is HSE06's by our DFT code.", "With r²SCAN, VASP also relaxed the states that are stable or nearly so in a larger supercell, of 168 atoms whose images lie 13.4 Å apart, and corrected them likewise. That changed their energies by +0.06 eV at +4, +0.07 eV at +3, +0.03 eV at +2, 0.00 eV at +1, 0.00 eV at 0, +0.07 eV at −1, +0.17 eV at −2, +0.20 eV at −3 and +0.30 eV at −4. HSE06 wasn't run in that cell, and its energies at those charges are given the same changes.", "As the Fermi level rises through the gap, the defect's charge goes from +3 to +2, then +1, then 0, then −1, then −2, then −4. (+3/+2) lies 0.31 eV above the valence-band top and 5.82 eV below the conduction-band bottom. (+2/+1) lies 2.82 eV above the valence-band top and 3.32 eV below the conduction-band bottom. (+1/0) lies 3.54 eV above the valence-band top and 2.60 eV below the conduction-band bottom. (0/−1) lies 4.16 eV above the valence-band top and 1.97 eV below the conduction-band bottom. (−1/−2) lies 4.29 eV above the valence-band top and 1.84 eV below the conduction-band bottom. (−2/−4) lies 6.06 eV above the valence-band top and 0.07 eV below the conduction-band bottom. It takes more than one electron at once (negative U), and there the charge −3 lies 0.16 eV higher.", "Counting from the valence-band top, the study from r²SCAN's energies, in the same gap, has (+3/+2) at 0.44 eV; (+2/+1) at 2.84 eV; (+1/0) at 3.65 eV; (0/−1) at 4.16 eV; (−1/−2) at 4.41 eV; (−2/−4) at 6.11 eV.", "At a charge of +2, it has 1 N at 1.87 Å. At a charge of +1, with one unpaired electron and 58% of the atoms' spin on one Si, it has 2 N at 1.93 to 2.34 Å. At a charge of +3, with one unpaired electron and 54% of the atoms' spin on one Si, it has 3 N at 1.86 to 1.94 Å. At a charge of 0, it has 2 N at 1.97 to 2.35 Å and 1 Si at 2.39 Å. At a charge of −1, with one unpaired electron and 54% of the atoms' spin on one Si, it has 1 N at 1.96 Å.", "The defect's own relaxation in HSE06 gained 0.03 eV at +4, 0.03 eV at +3, 0.01 eV at +2, 0.01 eV at +1, 0.01 eV at 0, 0.01 eV at −1, 0.01 eV at −2, 0.01 eV at −3 and 0.01 eV at −4.", "At a charge of +2 the defect can capture an electron from the conduction-band bottom, which frees 3.32 eV. The atoms then move, by 1.8 amu^½ Å in mass-weighted distance, and give 0.85 eV to phonons, so the emission peaks at 2.47 eV. Of that relaxation, 0.21 eV is the correction for the cell's size, mostly for the ions' polarisation beyond it. The motion and its forces are only those within the cell. By the forces that set off that motion, the phonons' mean energy is 73 meV, and so the Huang–Rhys factor is 12. That makes the band 0.59 eV wide at half its height in the cold, and 0.62 eV at 300 K. The two states' parabolas cross 1.8 eV up, which is the classical barrier to capture without light. Any error in HSE06's gap passes into these energies. Stiff modes rule the phonons' mean energy, so the Huang–Rhys factor is a lower bound. In our one test, HSE06 put the emission of C in GaN 0.6 eV too low.", "That near the conduction-band bottom, and at so high a charge, (−2/−4) may not lie in the gap at all, given the error of the correction for the cell's size.", "The charge −1 is stable by only 0.06 eV, which is within this method's error, so it may not be stable at all. In the study in r²SCAN, the last electron at a charge of −4 is bound hardly more deeply, if at all, than one that traps itself in the perfect crystal, which gains 0.36 eV with its self-interaction avoided. So it may belong or pass to the host, and that charge may not be stable. HSE06 often makes so wide a gap too narrow, by a few tenths of an eV or, in the widest, by over 2 eV, so levels may lie further from one edge or both than is given, and one just inside the true gap may be missed.", "Another form of this crystal is 3 meV per atom lower, so this one may be unstable to a distortion that this supercell can't hold."]}, "run_times": {"this_property": ["Our DFT code, r²SCAN single point (28 atoms, 36 k-points): 8 s on 4 vCPUs (AMD EPYC).", "Our DFT code, HSE06 single point with band energies (28 atoms, 24 k-points, bands at 1 k-point): 51 s on 16 vCPUs (AMD EPYC).", "Our DFT code, r²SCAN single point with band energies (28 atoms, 80 k-points, bands at 4 k-points): 10 s on 4 vCPUs (AMD EPYC).", "Our DFT code, r²SCAN DFPT Γ-point phonons, permittivity and Born charges with their ground state (28 atoms, 36 k-points, 36-point k-mesh for the density and further k-points of its own for the field's response): 52 s on 16 vCPUs (AMD EPYC).", "pydefect, finite-size charge corrections, 70 runs: 2 to 3 s each on 4 vCPUs, summing to 2.5 min.", "Its runs, timed or not, include those on the perfect crystal, and the semilocal search for the defect's structures."]}}